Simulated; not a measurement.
{"title": "an adsorbed MoCl₃ taking Cl from the terrace, and leaving as MoCl₄, on Mo(110) with 6 Cl on the cell's terrace", "sort": "a metal adatom's uptake of a ligand, and its desorption", "process": "chemical etching, by neutral molecules or atoms in a vacuum, with no ions, light or solvent", "equation": "*MoCl₃ + *Cl → MoCl₄(g)", "notation": "A star marks an atom or group that is bound to the metal, and (g) one molecule in the gas. The adatom is written with every ligand that touches it, whether or not that also touches the terrace.", "surface": "Mo(110), with one Mo adatom as *MoCl₃, and 6 further Cl on the terrace in each cell (5.4 per nm²). A learned potential relaxed 240 arrangements, and DFT 3 of the lowest that have just those ligands on the adatom, a further Cl near it and a whole terrace. The lowest that kept those ligands and the terrace in DFT is used, and another form may be lower.", "series": [{"series": "A metal's adatom takes a ligand from the terrace and desorbs (the element that it takes: Cl; the atoms of that element that it already has: 3; its other ligands, which are O atoms: 0; the atoms of that element on the cell's terrace: 6)", "what_changes": "the metal and its face", "here": "Mo on Mo(110)"}, {"series": "A metal's adatom takes a ligand from the terrace and desorbs (the metal and its face: Mo on Mo(110); the element that it takes: Cl; its other ligands, which are O atoms: 0; the atoms of that element on the cell's terrace: 6)", "what_changes": "the atoms of that element that it already has", "here": 3}, {"series": "A metal's adatom takes a ligand from the terrace and desorbs (the metal and its face: Mo on Mo(110); the element that it takes: Cl; the atoms of that element that it already has: 3; the atoms of that element on the cell's terrace: 6)", "what_changes": "its other ligands, which are O atoms", "here": 0}, {"series": "A metal's adatom takes a ligand from the terrace and desorbs (the metal and its face: Mo on Mo(110); the element that it takes: Cl; the atoms of that element that it already has: 3; its other ligands, which are O atoms: 0)", "what_changes": "the atoms of that element on the cell's terrace", "here": 6}], "method": {"slab": "The slab was cut from the bulk crystal, with 4 atomic layers. The lowest 2 are held at the bulk's places. For this record DFT relaxed all but the 32 held atoms of the slab's 74 (Mo₆₅Cl₉), in a periodic cell of 10.89 by 10.89 Å at 109° (1.12 nm²) that is 22.5 Å high.", "dft": "Plane-wave PAW DFT, with a cutoff of 510 eV (around which the plane waves fade out), a 3×3 mesh of k-points centred on Γ, Gaussian smearing of 0.2 eV and a dipole correction. Each gas is one molecule in a box, at the same cutoff. Structures were converged on r²SCAN+rVV10's own forces, to 0.03 eV/Å unless a doubt says otherwise, by our optimiser, in which a learned potential only chooses the next point. Each energy is then a single point with a search for lower electronic states, magnetic ones included. The values in rev-vdW-DF2 and RPBE are such single points on r²SCAN+rVV10's structures, and not those methods' own minima or saddles. RPBE has no dispersion term, so can put a state that dispersion binds, as it does a large adsorbed molecule, far too high.", "search": "Paths were searched with the potential PET-MAD (PET-MAD-S 1.6, learned from r²SCAN without spin), with D3(BJ) added. From 6 choices of reacting atoms it relaxed 385 poses with the bonds half made, tried to climb from 16 of them to saddles, and drove the bonds from 40 other starts, and found 42 paths, repeats included. The choices were of these sorts: with Cl pulled along the terrace; with Cl pulled off the terrace. 6 of the lowest paths were then tried in DFT. The record gives the lowest, preferring those without side reactions. Each saddle has a negative curvature in DFT, and was followed down on both sides. A lower path, or another reaction altogether, may exist. Beside those counts, a second search from 55 new starts, with another learned potential, offered DFT two further paths. Lastly, a learned potential tried 34 hops, turns and uptakes, in search of a lower route, with any minima that the terrace's symmetry or an exchange of like atoms relates taken as one. That gave none.", "zero_point_terms": "They are harmonic, from the vibrations of 8 atoms at and around the reacting bonds, with all the others held.", "warnings": "The optimiser's points go through the program's interface for dynamics, which can warn of a trajectory's energy whenever the search jumps to an unrelated structure. A real change of electronic state at a given structure shows against its single point, and is then listed as a doubt."}, "known_errors": ["This sort of step hasn't been checked against measurements. In a related check of 14 measured bonds of H, O, Cl and I atoms to metals, r²SCAN+rVV10 overbound by a mean 12% (28% in the four with a halogen), where RPBE erred by 5%.", "In 25 such steps whose site and path were searched again, from other seeds and harder, the barrier moved by a mean 0.09 eV (16%). It fell by 0.1 to 0.2 eV in four, and rose by 0.1 to 0.5 eV in six. ", "Energies are electronic ones, extrapolated to no smearing, with no zero-point, thermal or entropy terms and no spin–orbit coupling. They hold for this slab and coverage, and the slab's size wasn't varied for this case.", "The adatom stands for one that a step edge, an ion or earlier etching has supplied, and the cost of making it isn't included. Real metals often etch through a thicker reacted layer, or as dimers and trimers, which weren't calculated."], "doubts": ["The leaving molecule has an open shell, for which semilocal DFT without spin–orbit coupling is less sure. That bears only on the energies to the gas.", "Some of these results are doubtful; see the notes after them."], "reacting_bonds": {"mechanism_searched": "The adatom binds one more Cl, which may also stay bound to the terrace. The path ends at the adsorbed MoCl₄, if that has a minimum, and the desorption is then given only as an energy.", "bonds_to_form": ["Mo65–Cl70"], "bonds_free_to_break_or_stay": ["Mo55–Cl70", "Mo60–Cl70"]}, "outcome": "Two saddles were found on the path. The step's largest rise is from the path's end to the products apart. At the path's end the new ligand is on 1 terrace atom.", "values": [{"quantity": "barrier", "definition": "The energy of saddle 2 less that of the surface before the step. It's the path's largest rise from a minimum to a later saddle. Each method takes its own largest such value, among the sound states that it calculated, so in RPBE it's from the surface before the step to saddle 1.", "eV": {"r²SCAN+rVV10": 0.23, "rev-vdW-DF2": 0.17, "RPBE": 0.26}, "agreement": "The slab's 2 methods with dispersion span 0.06 eV, or 26% of r²SCAN+rVV10's value.", "zero_point_term_to_add_eV": {"r²SCAN+rVV10": -0.01}}, {"quantity": "reverse barrier", "definition": "The energy of saddle 2 less that of the path's end. It's the largest such rise on the way back from the path's end, from a minimum that has the new bond, and before any clearly lower one that lacks it. Each method takes its own largest such value, among the sound states that it calculated, so in RPBE it's from the path's end to saddle 1.", "eV": {"r²SCAN+rVV10": 0.54, "rev-vdW-DF2": 0.51, "RPBE": 0.59}, "agreement": "The slab's 2 methods with dispersion span 0.03 eV, or 6% of r²SCAN+rVV10's value.", "zero_point_term_to_add_eV": {"r²SCAN+rVV10": -0.02}}, {"quantity": "largest rise", "definition": "Each method's own largest rise from one state to a later one, between the reactants and the products, among the states that it calculated. In r²SCAN+rVV10 it's from the path's end to the products apart.", "eV": {"r²SCAN+rVV10": 5.02, "rev-vdW-DF2": 4.95, "RPBE": 2.43}, "agreement": "The slab's 2 methods with dispersion span 0.07 eV, or 1% of r²SCAN+rVV10's value.", "zero_point_term_to_add_eV": {"r²SCAN+rVV10": -0.04}}, {"quantity": "reaction energy", "definition": "The energy of the products apart less that of the surface before the step. It's negative where the step releases energy. The surface after is the lowest of 3 relaxed forms.", "eV": {"r²SCAN+rVV10": 4.71, "rev-vdW-DF2": 4.61, "RPBE": 2.1}, "agreement": "The slab's 2 methods with dispersion agree on the sign, and span 0.10 eV, or 2% of r²SCAN+rVV10's value. RPBE, without dispersion, has the same sign as r²SCAN+rVV10.", "zero_point_term_to_add_eV": {"r²SCAN+rVV10": -0.03}}, {"quantity": "reaction energy before anything leaves", "definition": "The energy of the path's end less that of the surface before the step. The path's end may not be the adsorbed product's lowest form.", "eV": {"r²SCAN+rVV10": -0.31, "rev-vdW-DF2": -0.34, "RPBE": -0.33}, "agreement": "The slab's 2 methods with dispersion agree on the sign, and span 0.03 eV, or 10% of r²SCAN+rVV10's value. RPBE, without dispersion, has the same sign as r²SCAN+rVV10.", "zero_point_term_to_add_eV": {"r²SCAN+rVV10": 0.01}}, {"quantity": "desorption energy of what leaves", "definition": "The energy of the products apart less that of the path's end. It includes the surface's relaxation afterwards, and no barrier to it was searched for. The path's end may not be the adsorbed product's lowest form.", "eV": {"r²SCAN+rVV10": 5.02, "rev-vdW-DF2": 4.95, "RPBE": 2.43}, "agreement": "The slab's 2 methods with dispersion agree on the sign, and span 0.07 eV, or 1% of r²SCAN+rVV10's value. RPBE, without dispersion, has the same sign as r²SCAN+rVV10.", "zero_point_term_to_add_eV": {"r²SCAN+rVV10": -0.04}}, {"quantity": "reaction energy to the lowest adsorbed product found", "definition": "The energy of the lowest adsorbed product of a separate search, to which no path was calculated, less that of the surface before the step. In it the adatom is on 4 terrace atoms, and has Cl at 2.42 Å (on 1 terrace atom), Cl at 2.42 Å (on 1 terrace atom), Cl at 2.42 Å (on 1 terrace atom) and Cl at 2.43 Å (on 1 terrace atom).", "eV": {"r²SCAN+rVV10": -0.77, "rev-vdW-DF2": -0.6, "RPBE": -0.8}, "agreement": "The slab's 2 methods with dispersion agree on the sign, and span 0.17 eV, or 22% of r²SCAN+rVV10's value. RPBE, without dispersion, has the same sign as r²SCAN+rVV10."}, {"quantity": "desorption energy from the lowest adsorbed product found", "definition": "The energy of the products apart less that of this adsorbed product. No barrier to it was searched for.", "eV": {"r²SCAN+rVV10": 5.49, "rev-vdW-DF2": 5.21, "RPBE": 2.9}, "agreement": "The slab's 2 methods with dispersion agree on the sign, and span 0.28 eV, or 5% of r²SCAN+rVV10's value. RPBE, without dispersion, has the same sign as r²SCAN+rVV10."}], "rate_constants": {"about": "log₁₀ of rates in s⁻¹ over one saddle at one site, by harmonic transition-state theory. Each takes its method's energies, and r²SCAN+rVV10's quantum vibrations of the atoms that the zero-point terms cover, with those under 50 cm⁻¹ raised to that. The spread is that of the methods with dispersion. It isn't the whole error, since tunnelling, other paths, anharmonic motion and the other atoms' entropy are left out. None is given where a barrier is too low for the theory, or from a molecule that the method binds by under 3kT. They haven't been checked against measurements, and aren't rates of growth or etching.", "tables": [{"of": "From the surface before the step over saddle 2. The products lie above this saddle, so the whole step can be far slower. In RPBE another of the path's rises is larger, so there the step can be slower than this.", "rates": [{"celsius": 25, "log10_per_second": {"r²SCAN+rVV10": 8.4, "rev-vdW-DF2": 9.4, "RPBE": 8.5}, "spread_in_decades": 1.0}, {"celsius": 250, "log10_per_second": {"r²SCAN+rVV10": 10.1, "rev-vdW-DF2": 10.6, "RPBE": 10.1}, "spread_in_decades": 0.5}, {"celsius": 600, "log10_per_second": {"r²SCAN+rVV10": 11.0, "rev-vdW-DF2": 11.3, "RPBE": 11.0}, "spread_in_decades": 0.3}]}, {"of": "Backwards from the path's end over saddle 2. In RPBE another of the path's rises is larger, so there the step can be slower than this.", "rates": [{"celsius": 25, "log10_per_second": {"r²SCAN+rVV10": 4.0, "rev-vdW-DF2": 4.4, "RPBE": 3.7}, "spread_in_decades": 0.4}, {"celsius": 250, "log10_per_second": {"r²SCAN+rVV10": 7.9, "rev-vdW-DF2": 8.1, "RPBE": 7.7}, "spread_in_decades": 0.2}, {"celsius": 600, "log10_per_second": {"r²SCAN+rVV10": 9.9, "rev-vdW-DF2": 10.1, "RPBE": 9.8}, "spread_in_decades": 0.2}]}]}, "notes": ["In the surface after the step the other adsorbed Cl atoms are in the lowest arrangement that was relaxed for this record, so the energies to the gas include their rearranging.", "In rev-vdW-DF2 the atoms' moments differ much from r²SCAN+rVV10's in saddle 2 and the path's end.", "In RPBE the atoms' moments differ much from r²SCAN+rVV10's in saddle 2 and the path's end."], "states": {"about": "All of these are r²SCAN+rVV10's, unless a key names another method. An atom's number is its place in the cell, and a bonded neighbour is any atom within about 1.3 times the sum of the covalent radii, which at a saddle can be a mere contact. Energies count from the surface before the step, with any arriving gas far away. An imaginary wavenumber is from DFT's curvature along a direction that the optimiser's model gave, so its size is a lower limit. Atoms' moments are Hirshfeld's. Where a molecule has no bound empty level, its LUMO is a state of its box. A d band's centre is taken from 10 eV below the Fermi level to 5 eV above. The dipole is the whole cell's, and is positive where its positive end is on top.", "in_order": [{"state": "the surface before the step", "is": "a minimum", "energy_eV": 0.0, "lengths_Å": {"Mo65–Cl70": 4.08, "Mo55–Cl70": 2.62, "Mo60–Cl70": 2.53}, "bonded_neighbours_Å": {"Mo55": "Cl72 2.54, Cl70 2.62, 10 Mo at 2.67 to 3.19", "Mo60": "Cl70 2.53, Cl69 2.62, 10 Mo at 2.65 to 3.19", "Mo65": "Cl66 2.40, Cl67 2.42, Cl68 2.47, Mo52 2.47, Mo49 2.53, Mo53 2.63, Mo56 3.32", "Cl70": "Mo56 2.46, Mo60 2.53, Mo55 2.62"}, "bader_charges_e": {"Mo55": 0.31, "Mo60": 0.32, "Mo65": 0.74, "Cl70": -0.6}, "work_function_eV": 4.56, "d_band_centres_from_the_fermi_level_eV": {"Mo55": -0.59, "Mo60": -0.6, "Mo65": -0.51}, "dipole_e_Å": 0.14}, {"state": "the path's start", "is": "a minimum", "energy_eV": 0.0, "lengths_Å": {"Mo65–Cl70": 4.09, "Mo55–Cl70": 2.62, "Mo60–Cl70": 2.53}}, {"state": "saddle 1", "is": "a saddle", "energy_eV": 0.19, "lengths_Å": {"Mo65–Cl70": 3.85, "Mo55–Cl70": 2.72, "Mo60–Cl70": 2.53}, "angles_deg": {"Mo55–Cl70–Mo65": 107, "Mo60–Cl70–Mo65": 111}, "imaginary_wavenumber_per_cm": 41, "bonded_neighbours_Å": {"Mo55": "Cl72 2.50, Cl70 2.72, 10 Mo at 2.65 to 3.19", "Mo60": "Cl70 2.53, Cl69 2.56, 10 Mo at 2.65 to 3.19", "Mo65": "Cl66 2.46, Cl67 2.47, Cl68 2.47, Mo52 2.50, Mo53 2.54, Mo49 2.57, Mo56 3.16", "Cl70": "Mo56 2.43, Mo60 2.53, Mo55 2.72"}, "bader_charges_e": {"Mo55": 0.29, "Mo60": 0.32, "Mo65": 0.68, "Cl70": -0.61}, "work_function_eV": 4.51, "dipole_e_Å": 0.16, "other_bonds_since_the_reactants": "Mo54–Cl67 formed"}, {"state": "intermediate 1", "is": "a minimum", "energy_eV": 0.17, "lengths_Å": {"Mo65–Cl70": 3.71, "Mo55–Cl70": 3.23, "Mo60–Cl70": 2.5}, "other_bonds_since_the_reactants": "Mo54–Cl67 formed"}, {"state": "saddle 2", "is": "a saddle", "energy_eV": 0.23, "lengths_Å": {"Mo65–Cl70": 3.28, "Mo55–Cl70": 3.38, "Mo60–Cl70": 2.58}, "angles_deg": {"Mo55–Cl70–Mo65": 102, "Mo60–Cl70–Mo65": 117}, "imaginary_wavenumber_per_cm": 106, "bonded_neighbours_Å": {"Mo55": "Cl72 2.46, 10 Mo at 2.58 to 3.16", "Mo60": "Cl69 2.56, Cl70 2.58, 10 Mo at 2.63 to 3.25", "Mo65": "Cl66 2.43, Cl68 2.47, Cl67 2.49, Mo53 2.52, Mo52 2.53, Mo49 2.80, Mo56 3.04", "Cl70": "Mo56 2.47, Mo60 2.58"}, "bader_charges_e": {"Mo55": 0.21, "Mo60": 0.33, "Mo65": 0.7, "Cl70": -0.62}, "moments_muB": {"cell": 0.81, "Mo55": -0.01, "Mo60": -0.02, "Mo65": 0.73, "Cl70": 0.02}, "work_function_eV": 4.53, "dipole_e_Å": 0.15, "other_bonds_since_the_reactants": "Mo54–Cl67 formed"}, {"state": "the path's end", "is": "a minimum", "energy_eV": -0.31, "lengths_Å": {"Mo65–Cl70": 2.42, "Mo55–Cl70": 3.83, "Mo60–Cl70": 3.47}, "bonded_neighbours_Å": {"Mo55": "Cl72 2.45, 10 Mo at 2.61 to 3.19", "Mo60": "Cl69 2.54, 10 Mo at 2.60 to 3.17", "Mo65": "Cl66 2.41, Cl70 2.42, Cl68 2.49, Cl67 2.50, Mo53 2.56, Mo52 2.60, Mo56 3.00, Mo49 3.01", "Cl70": "Mo65 2.42, Mo56 2.52"}, "bader_charges_e": {"Mo55": 0.2, "Mo60": 0.18, "Mo65": 0.85, "Cl70": -0.61}, "moments_muB": {"cell": 0.51, "Mo55": -0.02, "Mo60": -0.03, "Mo65": 0.6, "Cl70": 0.02}, "work_function_eV": 4.52, "dipole_e_Å": 0.16, "other_bonds_since_the_reactants": "Mo54–Cl67 formed"}, {"state": "the surface after the step", "is": "a minimum", "bonded_neighbours_Å": {"Mo55": "Cl72 2.57, 10 Mo at 2.62 to 3.14", "Mo60": "Cl72 2.59, 10 Mo at 2.60 to 3.21"}, "bader_charges_e": {"Mo55": 0.15, "Mo60": 0.12}, "work_function_eV": 4.49, "dipole_e_Å": 0.19}, {"state": "the leaving gas", "is": "a molecule of MoCl₄", "lengths_Å": {"Mo65–Cl70": 2.23}, "bonded_neighbours_Å": {"Mo65": "Cl68 2.23, Cl66 2.23, Cl70 2.23, Cl67 2.23", "Cl70": "Mo65 2.23"}, "bader_charges_e": {"Mo65": 1.85, "Cl70": -0.46}, "moments_muB": {"molecule": 2.0, "Mo65": 1.52, "Cl66": 0.12, "Cl67": 0.12, "Cl68": 0.12}, "homo_lumo_gap_eV": {"r²SCAN+rVV10": 1.95}}]}, "structures": {"about": "Positions in Å of the reacting groups and the atoms that hold them, with the vacuum along +z. The minima and saddles are r²SCAN+rVV10's. The slab is periodic in its plane, so two bonded atoms may be printed a cell apart.", "the path's start": "Mo49 3.63 5.13 12.68; Mo51 5.47 0.01 12.69; Mo52 4.47 2.52 12.57; Mo53 6.35 5.15 12.75; Mo54 5.46 7.73 12.55; Mo55 8.19 0.06 12.71; Mo56 7.18 2.65 12.56; Mo60 9.92 2.67 12.69; Mo65 4.86 3.95 14.55; Cl66 3.38 5.71 15.18; Cl67 6.87 5.11 15.25; Cl68 5.05 1.50 14.90; Cl70 8.40 1.90 14.55", "saddle 1": "Mo49 3.59 5.11 12.74; Mo51 5.45 0.02 12.70; Mo52 4.48 2.54 12.59; Mo53 6.38 5.13 12.63; Mo54 5.43 7.71 12.68; Mo55 8.16 0.06 12.67; Mo56 7.20 2.67 12.57; Mo60 9.90 2.66 12.68; Mo65 5.10 4.02 14.51; Cl66 3.15 5.34 15.25; Cl67 6.27 6.15 14.91; Cl68 4.91 1.60 14.95; Cl70 8.37 1.98 14.58", "saddle 2": "Mo49 3.60 5.11 12.71; Mo51 5.44 0.02 12.72; Mo52 4.51 2.55 12.64; Mo53 6.38 5.16 12.60; Mo54 5.44 7.70 12.74; Mo55 8.10 0.04 12.53; Mo56 7.24 2.61 12.58; Mo60 9.86 2.66 12.75; Mo65 5.36 3.95 14.56; Cl66 3.31 5.07 15.25; Cl67 6.19 6.28 14.85; Cl68 4.94 1.55 14.95; Cl70 8.30 2.53 14.81", "the path's end": "Mo49 3.58 5.11 12.67; Mo51 5.45 0.03 12.75; Mo52 4.52 2.55 12.63; Mo53 6.35 5.17 12.62; Mo54 5.45 7.68 12.75; Mo55 8.09 0.08 12.56; Mo56 7.33 2.60 12.67; Mo60 9.93 2.66 12.57; Mo65 5.48 3.86 14.65; Cl66 3.37 4.91 15.18; Cl67 6.20 6.25 14.90; Cl68 4.75 1.49 14.91; Cl70 7.63 2.86 15.16"}, "notes_on_the_results": {"doubts": ["The single point of saddle 2 has a force of 0.23 eV/Å, where the run that made its structure had 0.01. That run had no spin, and the single point has moments.", "The single point of the path's end has a force of 0.41 eV/Å, where the run that made its structure had 0.01. That run had no spin, and the single point has moments."]}, "run_times": ["search for an adatom's site with the learned potential PET-MAD and D3(BJ), 2 runs (74 atoms): 356 to 500 s each on 16 vCPUs (AMD EPYC, Intel Xeon).", "r²SCAN+rVV10 relaxation, with the learned potential PET-MAD choosing the steps, 10 runs (69 to 74 atoms): 122 to 447 s each on 16 vCPUs (AMD EPYC, Intel Xeon).", "r²SCAN+rVV10 single point, with a search for lower electronic states, 16 runs (69 to 74 atoms): 547 to 1,624 s each on 16 vCPUs (AMD EPYC, Intel Xeon).", "r²SCAN+rVV10 relaxations of a molecule in the DFT code, from several shapes and spins (5 atoms): 470 s on 8 vCPUs (AMD EPYC).", "starts for a second search with the learned potential PET-MAD and D3(BJ), 2 runs (74 atoms): 170 to 256 s each on 8 vCPUs (AMD EPYC, Intel Xeon).", "searches for saddles and their ends with a learned potential, and not DFT, 7 runs (74 atoms): 5 to 21 s each on one shared H100.", "single points on a second search's paths with the learned potential PET-MAD and D3(BJ), 2 runs (74 atoms): 48 to 67 s each on 4 vCPUs (AMD EPYC, Intel Xeon).", "search for the step's paths with the learned potential PET-MAD and D3(BJ), 2 runs (74 atoms): 775 to 793 s each on 16 vCPUs (AMD EPYC, Intel Xeon).", "r²SCAN+rVV10 search for saddles and their ends in the DFT code, with the learned potential PET-MAD choosing the steps (74 atoms): 5,018 s on 16 vCPUs (Intel Xeon).", "relaxations with the learned potential PET-MAD and D3(BJ) (69 atoms): 361 s on 8 vCPUs (AMD EPYC).", "a run of the DFT code that needed more memory (69 atoms): 996 s on 16 vCPUs (Intel Xeon).", "r²SCAN+rVV10 relaxation, with the learned potential PET-MAD choosing the steps, 2 runs (69 to 74 atoms): 240 to 344 s each on 32 vCPUs (AMD EPYC).", "r²SCAN+rVV10 relaxation of a molecule in the DFT code, with the learned potential PET-MAD choosing the steps, 2 runs (5 atoms): 44 to 46 s each on 8 vCPUs (AMD EPYC).", "r²SCAN+rVV10 single point of a molecule in the DFT code, with a search for lower electronic states, 2 runs (5 atoms): 38 to 47 s each on 8 vCPUs (AMD EPYC, Intel Xeon).", "rev-vdW-DF2 single point of a molecule in the DFT code, with a search for lower electronic states (5 atoms): 50 s on 8 vCPUs (AMD EPYC).", "RPBE single point of a molecule in the DFT code, with a search for lower electronic states (5 atoms): 33 s on 8 vCPUs (AMD EPYC).", "rev-vdW-DF2 single point, with a search for lower electronic states (74 atoms): 242 s on 16 vCPUs (AMD EPYC).", "RPBE single point, with a search for lower electronic states (74 atoms): 274 s on 16 vCPUs (AMD EPYC).", "rev-vdW-DF2 single points on 4 structures in the DFT code, with a search for lower electronic states (74 atoms): 473 s on 32 vCPUs (AMD EPYC).", "RPBE single points on 4 structures in the DFT code, with a search for lower electronic states (74 atoms): 496 s on 32 vCPUs (AMD EPYC).", "r²SCAN+rVV10 force constants by finite differences in the DFT code, 5 runs (69 to 74 atoms): 392 to 1,421 s each on 16 vCPUs (AMD EPYC).", "r²SCAN+rVV10 force constants by finite differences in the DFT code (5 atoms): 260 s on 8 vCPUs (AMD EPYC).", "r²SCAN+rVV10 single point, with a search for lower electronic states (74 atoms): 186 s on 32 vCPUs (AMD EPYC).", "rev-vdW-DF2 single point, with a search for lower electronic states (74 atoms): 222 s on 32 vCPUs (Intel Xeon).", "RPBE single point, with a search for lower electronic states (74 atoms): 103 s on 32 vCPUs (AMD EPYC).", "relaxations with a learned potential, and not DFT (74 atoms): 1 s on one shared H100."]}